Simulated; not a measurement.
{"formula": "NaSbF6", "space_group": "Fm-3m", "property": "surface energy and band edges", "of": {"face": "(1 0 0)", "termination": "F, with NaSbF4 at 1.89 Å beneath it as cut"}, "method": {"name": "r²SCAN on a slab, with HSE06 for the band edges that are marked so", "program": "dft", "known_error": "In our tests on ten faces, ionisation energies were on average 0.4 eV off in HSE06 and 0.8 in r²SCAN, and up to 1.1 and 1.7 too low (MgO), and seven faces' affinities 0.3 and 0.4 eV off on average, and up to 0.9 and 1.2; the surface energy is untested."}, "notes": ["The band edges are the crystal's own, and leave out the face's states in the gap.", "The cut breaks 5.8 Na–F (2.27 Å) bonds per nm², for the two new faces together.", "The slab is bare and stoichiometric. A learned potential (PET-OMat) chose its cut and starting positions, from which r²SCAN relaxed it, with its middle held. A reconstruction may have been missed.", "The values leave out spin–orbit coupling.", "The remaining notes are on the crystal's structure and ground state.", "A real form can lie above another if it is made at high pressure or temperature. DFT can also misrank two forms, as r²SCAN puts rutile above anatase, and hcp Co above bcc.", "The gap of a halide in r²SCAN is typically 25 to 35% too narrow, by our tests."], "caution": "Some of these results are doubtful; see the notes after them.", "structure": {"cell": {"a": 8.315}, "sites": [["Na", "4a", 0, 0, 0], ["Sb", "4b", 0.5, 0.5, 0.5], ["F", "24e", 0.2726, 0, 0]], "relaxed_in": "r²SCAN", "starting_structure": "a calculated one from the Materials Project", "slab": {"atoms": 40, "thickness_A": 20.8, "surface_cell": {"a": 5.88, "b": 5.88, "gamma": 90.0}}}, "values": {"surface_energy_J_per_m2": 0.12, "ionisation_energy_eV": 10.56, "electron_affinity_eV": 4.31, "ionisation_energy_hse06_eV": 11.77, "electron_affinity_hse06_eV": 4.06, "gap_at_face_eV": 6.13, "filled_surface_states_above_valence_top_eV": 0.13, "tensile_surface_stress_averaged_over_directions_N_per_m": 0.2, "outer_atoms_move_out_from_slab_middle_A": {"F": 0.04}}, "ground_state": {"method": "r²SCAN", "program": "dft", "energy_above_hull_meV_per_atom": 7, "magnetic_order": "none"}, "notes_on_the_results": {"notes": ["The face is weakly bound and r²SCAN lacks long-range dispersion forces, so its surface energy may be too low.", "The gap is wider than any in our tests, so the band edges may be off by more than in those.", "The remaining notes are on the crystal's structure and ground state.", "The crystal lies 7 meV per atom above another structure of this formula, one built by analogy with a form of NaBiF₆, in space group R-3."]}, "run_times": {"this_property": ["The learned potential PET-OMat, first guess at the structure, which DFT may not use (8 atoms): 8 s on 4 vCPUs (Intel Xeon).", "The learned potential PET-OMat, screening and relaxations of candidate slabs, 3 runs (at most 128 atoms): from 68 s (1 face) to 6.2 min (7 faces) on 16 vCPUs, summing to 9.4 min.", "r²SCAN relaxation in a fixed cell, 2 runs (cell with vacuum): 24 s (24 atoms, 9 k-points, 5 steps) and 30 s (32 atoms, 6 k-points, 4 steps) on 4 vCPUs (Intel Xeon).", "r²SCAN relaxation in a fixed cell, 4 runs (cell with vacuum): from 13 s (40 atoms, 9 k-points, 4 steps) to 41 s (48 atoms, 6 k-points, 7 steps) on 16 vCPUs, summing to 1.9 min.", "r²SCAN single point, 8 runs: from 6 s (8 atoms, 96 k-points) to 38 s (32 atoms, 12 k-points, cell with vacuum) on 4 vCPUs, summing to 2.8 min.", "r²SCAN single point, 4 runs (cell with vacuum): from 12 s (48 atoms, 8 k-points) to 34 s (80 atoms, 8 k-points) on 16 vCPUs (AMD EPYC), summing to 77 s.", "r²SCAN single point with band energies, 3 runs (cell with vacuum): from 14 s (40 atoms, 16 k-points, bands at 17 k-points) to 63 s (80 atoms, 8 k-points, bands at 18 k-points) on 16 vCPUs (AMD EPYC), summing to 1.9 min.", "r²SCAN single point with band energies (8 atoms, 4×4×4 k-mesh, bands at 1 k-point): 4 s on 4 vCPUs (Intel Xeon).", "HSE06 single point (8 atoms, 4×4×4 k-mesh): 8 s on 16 vCPUs (AMD EPYC).", "HSE06 single point, 3 runs (cell with vacuum): from 23 s (24 atoms, 9 k-points) to 84 s (48 atoms, 6 k-points) on 16 vCPUs, summing to 2.3 min.", "Together these used 4.8 vCPU-hours.", "These runs were for 3 cuts of its faces together."]}}